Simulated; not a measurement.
{"formula": "K2NdErSe4", "space_group": "P2/m", "property": "relaxed structure and formation energy", "method": {"name": "r²SCAN+rVV10", "program": "our DFT code"}, "notes": ["A learned potential took the relaxation's first steps, and DFT finished it. No distortion of lower symmetry was looked for, except any that an order of spins or orbitals brings, so the crystal may be unstable against one.", "The hull is built from a list of measured and predicted phases of these elements, in the same method. Most of those were relaxed by a learned potential and then loosely by DFT, which in a few left the potential's cell as it was.", "A label such as K1 counts that element's sites, in the structure's order.", "The formation energy is relative to bcc K, double hcp Nd, hcp Er (taken without spin, though weak 5d moments would lower that metal by about 20 meV per atom in r²SCAN with 4f frozen) and trigonal Se.", "Our list of phases has no other structure of this formula, so none was compared.", "Nd and Er are calculated as trivalent, with their 4f electrons held in the core, so those moments and levels are left out. Their PAW files are pslibrary's, regenerated with an added f projector that was set by agreement with VASP.", "Holding 4f in the core leaves false steps in formation energy from one lanthanide to the next. The energy above the hull mostly cancels these steps. A frozen 4f shell overstates the lanthanides' contraction. In our r²SCAN tests against measured cells, insulators' volumes were typically 2% too large with Pr or Nd and 1 to 2% too small with Dy to Tm, against 0.5% too large with Y, La or Lu.", "The gap in r²SCAN+rVV10 is usually too narrow, but the 4f levels that are left out, above all Pr's and Tb's, can really lie inside a wide gap, and make the real one narrower still."], "structure": {"cell": {"a": 7.317, "b": 4.22, "c": 7.945, "beta": 107.85}, "sites": [["K", "1a", 0, 0, 0], ["K", "1e", 0.5, 0.5, 0], ["Nd", "1f", 0, 0.5, 0.5], ["Er", "1g", 0.5, 0, 0.5], ["Se", "2m", 0.2471, 0, 0.7122], ["Se", "2n", 0.2732, 0.5, 0.2924]], "relaxed_in": "r²SCAN+rVV10", "before_relaxation": {"source": "a calculated one from the Alexandria database", "space_group": "P2/m", "cell": {"a": 7.392, "b": 4.266, "c": 8.079, "beta": 107.75}, "sites": [["K", "1a", 0, 0, 0], ["K", "1e", 0.5, 0.5, 0], ["Nd", "1f", 0, 0.5, 0.5], ["Er", "1g", 0.5, 0, 0.5], ["Se", "2m", 0.2454, 0, 0.7091], ["Se", "2n", 0.2738, 0.5, 0.295]]}}, "values": {"formation_energy_eV_per_atom": -2.036, "energy_above_hull_meV_per_atom": 7, "band_gap_eV": 2.16, "gap_is_direct": true, "least_direct_gap_eV": 2.16, "density_g_per_cm3": 5.02, "volume_Å3_per_atom": 29.19, "magnetic_order_without_4f_moments": "none", "dimensions_of_bonding": 3, "is_polar": false, "nearest_neighbours_Å": {"Er–Se": 2.86, "Nd–Se": 2.95, "K–Se": 3.24}, "neighbours": {"K1": "6 Se at 3.32 Å [KSe₆ octahedron, angles 79 to 101°]", "K2": "6 Se at 3.24 Å [KSe₆ octahedron, angles 79 to 101°]", "Nd": "6 Se (4 at 2.95 and 2 at 2.96 Å) [NdSe₆ octahedron, angles 85 to 95°]", "Er": "6 Se (2 at 2.86 and 4 at 2.87 Å) [ErSe₆ octahedron, angles 85 to 95°]", "Se1": "1 Er at 2.86 Å, 2 Nd at 2.95 Å and 3 K (2 at 3.24 and 1 at 3.32 Å)", "Se2": "2 Er at 2.87 Å, 1 Nd at 2.96 Å and 3 K (1 at 3.24 and 2 at 3.32 Å)"}, "lowest_mixture_of_other_formulas": [{"formula": "KErSe2", "space_group": "R-3m", "share_of_atoms": 0.5, "formation_energy_eV_per_atom": -2.05, "structure_is_by_analogy": true}, {"formula": "KNdSe2", "space_group": "R-3m", "share_of_atoms": 0.5, "formation_energy_eV_per_atom": -2.036, "structure_is_by_analogy": true}], "energy_above_that_mixture_meV_per_atom": 7}, "notes_on_the_results": {"notes": ["Through its 6 Se, Nd shares edges with 2 Nd and 4 Er. Through its 6 Se, Er shares edges with 4 Nd and 2 Er. That count leaves out K.", "No moments survive from a start with parallel spins.", "The band gap is direct, at Γ. The conduction bands are as low at the zone-boundary point k = (0.5, 0.5, −0.5), to within 0.01 eV. Here k is in the reciprocal axes of the conventional cell."], "on_the_method": {"known_error": "On compounds with a large volume per atom in our tests, it missed measured formation enthalpies by 0.06 eV per atom and volumes by 1.7% on average. Its competing phases and elements may have used any of our builds. Put on one zero, their energies agreed within 0.13 meV per atom in nine of ten, but about one magnetic run in fifty ended in another state."}}, "run_times": {"relaxation_and_ground_state": ["The learned potential PET-OMat, first guess at the structure, which DFT may not use (8 atoms): 16 s on 4 vCPUs (Intel Xeon).", "Our DFT code, r²SCAN+rVV10 single point, 2 runs (8 atoms): 25 s (36 k-points, spin-polarised) and 25 s (168 k-points) on 4 vCPUs (Intel Xeon).", "Our DFT code, r²SCAN+rVV10 relaxation (8 atoms, 36 k-points, 5 steps): 20 s on 4 vCPUs (Intel Xeon).", "Our DFT code, r²SCAN+rVV10 single point with band energies (8 atoms, 36 k-points, bands at 108 k-points): 10 s on 16 vCPUs (Intel Xeon).", "Our DFT code, r²SCAN+rVV10 single point with band energies (8 atoms, 36 k-points, bands at 20 k-points): 16 s on 4 vCPUs (Intel Xeon).", "Together these used 9.5 vCPU-minutes."]}}